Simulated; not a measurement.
{"formula": "Nb3Ru5B2", "space_group": "P4/mbm", "property": "Seebeck coefficient against doping and temperature", "of": {"carriers": "holes"}, "method": {"name": "Boltzmann equation at a constant relaxation time, on HSE06's bands with spin–orbit coupling, as our own script fitted them to its levels and r²SCAN's", "program": "The DFT code and BoltzTraP2 26.3.1", "known_error": "In our tests on five undoped semimetals at 300 K, it had the wrong sign in two, and missed the measured coefficients by 8 to 79 μV/K, while it gave another, Fe₂VAl, a false gap of about 1 eV. In later tests with the DFT code on ScAs and WSi₂, whose bands overlap by over 1 eV, it had the right signs, and missed their small coefficients by up to 7 μV/K. Our only test on a doped crystal whose bands overlap by over 0.1 eV in r²SCAN was Cu₃SbSe₄, which is really a semiconductor, and there it missed measured coefficients by up to 370 μV/K."}, "notes": ["Each mass is that of one parabolic band with as many holes and the same conductivity or Seebeck coefficient. Those are of the holes alone, and count the undoped crystal's own among them.", "The values without an axis are for grains of all orientations side by side.", "While one sign of carrier conducts, the coefficient depends on how the relaxation time changes with energy, and not on its length. The second set of values has scattering in proportion to the density of states, which in doped crystals missed measurements by more, nearly always falling short, and sometimes had the wrong sign. Among undoped semimetals it had the measured sign in CoSi, NbP, NbAs, TaAs and ScAs, but on r²SCAN's bands not in Fe₂VAl.", "Doping only moves the Fermi level in the static crystal's bands, which is crude at 10²¹ per cm³. Phonon drag and polarons are left out, and whether the crystal can be so doped or so heated isn't calculated."], "caution": "Some of these results are doubtful; see the notes after them.", "structure": {"cell": {"a": 9.407, "c": 2.999}, "sites": [["Nb", "2a", 0, 0, 0], ["Nb", "4g", 0.1762, 0.6762, 0], ["Ru", "2c", 0, 0.5, 0.5], ["Ru", "8j", 0.0713, 0.2184, 0.5], ["B", "4g", 0.3786, 0.8786, 0]], "relaxed_in": "r²SCAN", "starting_structure": "a calculated one from the Materials Project"}, "values": {"seebeck_coefficient_microvolt_per_K": null}, "ground_state": {"method": "r²SCAN", "program": "dft", "energy_above_hull_meV_per_atom": 0, "magnetic_order": "none"}, "notes_on_the_results": {"notes": ["The fit to HSE06's levels misses by more than our check allows. So the figures are only a guide, and aren't counted as this crystal's values.", "The bands are r²SCAN's, corrected by a fit to HSE06's own levels at 60 k-points. Near the edges the fit misses a point that is left out of it by about 30 meV, on average.", "The bands have an overlap of 2.17 eV, against an overlap of 1.55 eV in r²SCAN with spin–orbit coupling. A narrow gap or an overlap can change much with the method, and these results with it. HSE06 was made self-consistent on a thin k-mesh, which can widen a narrow gap by about 0.05 eV.", "Within 0.3 eV of their top, the valence bands have maxima at a point near k = (0.5, 0.5, 0.37) (2 valleys) and at a point near k = (0.44, 0, 0.28) (4 valleys, 0.11 eV lower). Here k is in the reciprocal axes of the conventional cell. Near the conduction band's bottom the fit misses one of HSE06's own levels by 57 meV. Valleys with a barrier of under 15 meV between them count as one.", "BoltzTraP2 interpolated the bands from 650 k-points that symmetry leaves distinct, and misses further points in and around the overlap by about 7 meV.", "If the real crystal has a gap, even HSE06 may leave it too narrow or closed, since the structure was relaxed without one, which can move the bonds that set it.", "The undoped crystal's own electrons and holes change the coefficient by 10 μV/K or more up to 10²¹ per cm³ at 300 K, up to 10²¹ at 600 K and up to 10²¹ at 900 K, and the second set's often at heavier doping and lower temperature too. Those values, of which some even have their sign reversed, hang on the overlap, and on giving electrons and holes the same relaxation time.", "The undoped values hang on the overlap, and the coefficient above all on the assumption that electrons and holes have the same relaxation time. At 300, 600 and 900 K the two sets disagree even in its sign, so the bands alone don't settle it.", "The highest power factor is sought among the dopings of 10¹⁷ to 10²¹ per cm³ that give the coefficient the carriers' own sign, and leave the Fermi level within 0.5 eV of the overlap. At 300, 600 and 900 K it is still rising at one of those limits. At 300, 600 and 900 K its coefficient is under 100 μV/K in size, so the carriers' own conduction of heat would leave a poor thermoelectric."]}, "run_times": {"this_property": ["r²SCAN+SOC single point with band energies, 21 runs (20 atoms, 224 k-points): from 31 s (bands at 6 k-points) to 74 s (bands at 52 k-points) on 16 vCPUs (AMD EPYC), summing to 19 min.", "Gaussian-process model of a hybrid's correction to the bands, 5 runs: 1 to 3 s each on 4 vCPUs (AMD EPYC), summing to 10 s.", "HSE06+SOC single point with band energies, 8 runs (20 atoms, 12 k-points, light settings): from 62 s (bands at 6 k-points) to 83 s (bands at 9 k-points) on 32 vCPUs, summing to 9.7 min.", "BoltzTraP2, band interpolation and Boltzmann transport (20 atoms, 40 bands, 650 irreducible k-points): 21 s on 4 vCPUs (AMD EPYC).", "BoltzTraP2, band interpolation and search for valleys (20 atoms, 40 bands, 650 irreducible k-points): 11 s on 4 vCPUs (AMD EPYC).", "Together these used 10 vCPU-hours."]}}